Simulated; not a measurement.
{"series": "on amorphous Ta₂O₅ with 4.7 OH per nm²: first a precursor of Zr binds at O–H and loses NMe₂ as HNMe₂; and in this step the grafted group loses NMe₂ as HNMe₂ to another O–H", "what_changes": "the rest of the precursor", "about": "These values are gathered from the members' own records, and the series may have further members that aren't given here. A pair of members is compared in the methods that have both. The methods disagree on it if two put it in opposite orders, each by more than any stated margin, and it's otherwise too close to tell if one is within that margin. Signs are counted likewise. A percentage is null where the mean size is within the margin. Agreement between methods doesn't show that they're right.", "quantities": [{"quantity": "the reaction energy, in eV", "methods_and_checks": ["Plane-wave PAW DFT on slabs in the DFT code, with no zero-point terms. A learned potential proposed the structures, r²SCAN+rVV10 converged them, and any other method is a single point on those. This sort of step missed our check against measurements. Against 4 measured apparent activation energies, of silanes with silica's OH and of water with Al–CH₃, with zero-point terms added, r²SCAN+rVV10 was off by 0.27 eV on average (31% of their mean size), and too low in 2. On the same structures the error was 0.26 eV (30%) in HSE06-D3(BJ), 0.28 eV (33%) in rev-vdW-DF2, 0.48 eV (56%) in RPBE. Of 5 differences over 0.3 eV between those cases, r²SCAN+rVV10 had the right sign in 3, and was off by 0.45 eV (55%) on average. One reference was measured in supercritical CO₂, and one is our slope through two measured rates. No barrier of a metal precursor, or on a nitride, was checked. As a rough test of energies, one molecule's ligand exchanges in r²SCAN+rVV10 released this share of a whole cycle's measured heat, which includes the film's condensation: 72% for Al₂O₃. RPBE has no dispersion term, so can put a state that dispersion binds, as it does a large adsorbed molecule, far too high. The methods' agreement is therefore also counted without it."], "members": [{"member": "Zr(NMe₂)₄", "note": "Its own record lists a doubt. A ligand on its prepared surface had taken a further hydrogen. It lies at whichever site of one amorphous patch its own search chose, so a difference from another member can be that of their sites.", "r²SCAN+rVV10": 1.16, "HSE06-D3(BJ)": 1.03, "rev-vdW-DF2": 0.97, "RPBE": -0.53, "ωB97M-V": 1.17}, {"member": "ZrCp(NMe₂)₃", "note": "Its own record lists a doubt. It counts from a metastable form of the surface, which other members may not. It lies at whichever site of one amorphous patch its own search chose, so a difference from another member can be that of their sites.", "r²SCAN+rVV10": -0.45, "HSE06-D3(BJ)": -0.43, "rev-vdW-DF2": -0.4, "RPBE": -0.63, "ωB97M-V": -0.54}], "agreement": {"margin": 0.03, "all methods but RPBE": {"on_each_member's_sign": {"agree": 2, "disagree": 0}, "on_each_pair's_order": {"agree": 1, "disagree": 0}}, "all methods": {"on_each_member's_sign": {"agree": 1, "disagree": 1}, "on_each_pair's_order": {"agree": 1, "disagree": 0}}, "HSE06-D3(BJ) against r²SCAN+rVV10": {"on_each_member's_sign": {"agree": 2, "disagree": 0}, "on_each_pair's_order": {"agree": 1, "disagree": 0}, "mean_difference": -0.055, "mean_absolute_difference_as_percent_of_the_mean_size": 9.3, "mean_absolute_difference_in_changes_between_members_as_percent_of_their_mean_size": 9.3}, "rev-vdW-DF2 against r²SCAN+rVV10": {"on_each_member's_sign": {"agree": 2, "disagree": 0}, "on_each_pair's_order": {"agree": 1, "disagree": 0}, "mean_difference": -0.07, "mean_absolute_difference_as_percent_of_the_mean_size": 14.9, "mean_absolute_difference_in_changes_between_members_as_percent_of_their_mean_size": 14.9}, "ωB97M-V against r²SCAN+rVV10": {"on_each_member's_sign": {"agree": 2, "disagree": 0}, "on_each_pair's_order": {"agree": 1, "disagree": 0}, "mean_difference": -0.04, "mean_absolute_difference_as_percent_of_the_mean_size": 6.2, "mean_absolute_difference_in_changes_between_members_as_percent_of_their_mean_size": 6.2}, "RPBE against r²SCAN+rVV10": {"on_each_member's_sign": {"agree": 1, "disagree": 1}, "on_each_pair's_order": {"agree": 1, "disagree": 0}, "mean_difference": -0.935, "mean_absolute_difference_as_percent_of_the_mean_size": 116.1, "mean_absolute_difference_in_changes_between_members_as_percent_of_their_mean_size": 93.8}}}]}